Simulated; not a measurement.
{"property": "capture of carriers at a defect's level", "host": "α-quartz SiO₂", "formula": "SiO2", "space_group": "P3_221", "defect": "N on a site of O next to Zr on a site of Si", "symbol": "N_O–Zr_Si", "level": "(0/-1)", "series": ["Capture at the levels of N_O–Zr_Si in α-quartz SiO₂", "Capture at the (0/-1) level of N_O in α-quartz SiO₂, alone and with a neighbouring defect", "Capture at the (0/-1) level of Zr_Si in α-quartz SiO₂, alone and with a neighbouring defect"], "method": "Every value is calculated by DFT, and not measured, in our plane-wave PAW DFT code. Each is under its method's name: the screened hybrid HSE06; DD-r²SCAN, which is r²SCAN with a share of 1/ε∞ = 0.417 of unscreened exact exchange; the middle-range hybrid HISS; or plain r²SCAN, whose gap is too narrow. The cell has 144 sites, on r²SCAN's lattice, with one mean-value k-point and smooth cutoffs centred on 510 eV (HSE06 and HISS) and 540 eV (DD-r²SCAN and r²SCAN). Each charge's start came from a search of many sites, shapes and spins in r²SCAN and HSE06, on an earlier build. HSE06 relaxed those starts. To find two states that a downhill path joins, one charge's structure is then given the other charge and relaxed. Each method relaxed both states at those spins, and followed each along the line through the minima, with closed shells kept unpolarised. Lower electronic states were searched for at both minima's structures, and not at the other points. The points take a looser SCF tolerance than the default, which moved a test's energy by under 0.2 meV. Where the carrier leaves its orbital on the defect, the difference of the two curves is extended as a straight line. Levels have Kumagai and Oba's correction (Phys. Rev. B 89, 195205), and count from that method's own band edges. The ions beyond the cell are added, as a second vibration that a point charge displaces, to the relaxation energies, Huang–Rhys factors, light, barriers and cross-sections. Cross-sections follow Alkauskas, Yan and Van de Walle (Phys. Rev. B 90, 075202), on each method's anharmonic curves. All take HSE06's electron–phonon coupling with the bands within 26 meV of the edge, uncorrected for the cell's charge, and a point charge's Sommerfeld factor at HSE06's harmonic mean mass. That analysis is by our own code. There is no spin–orbit coupling, dispersion term, vibrational entropy or narrowing of the gap by vibrations.", "lab_check": {"result": "This kind missed most of the marks that were set before it was compared with measurements. Only its levels passed. The figures are HSE06's, mostly for Si, Ge and GaN, and no gate oxide or silicon nitride was checked.", "levels": "Passed in HSE06 and DD-r²SCAN, and missed in the other two. 55 of 57 were found, and missed by 0.13 eV on average (10% of the gap), and by up to 0.67. DD-r²SCAN's missed by 0.13, HISS's by 0.18 and r²SCAN's by 0.28. Differences within a host missed by 0.14 eV, which is 90% of their mean size, though those over 0.2 eV had the right sign in 93% of pairs. The only three in oxides (Ga₂O₃ and ZnO) were all about 0.4 eV too shallow (34 to 71% of their depth). HSE06's gaps of GaN and AlN are 8% too narrow, and the other hybrids' 5 to 16% too wide. Oxides' gaps may be further off.", "relaxation_energies": "Missed. 20 were too large by 0.17 eV on average (53% of the measured mean), as an offset and not a factor, and the other hybrids' were larger still. In GaN about 0.07 eV of that comes from how the measured ones are defined. Changes within a host were good to 28%, and those over 0.1 eV had the right sign in 96% of pairs. Ten phonon energies were 37% too low, largely as they leave out the ions beyond the cell.", "light": "Missed. All 16 energies were too low, by 0.45 eV on average (17%; DD-r²SCAN's missed by 12% and HISS's by 11%) and by up to 1.3 in ZnO, though changes over 0.2 eV within a host all had the right sign. Ten widths in GaN were within 11% on average, but their order was unreliable.", "cross_sections": "Missed badly. 30 of 44 got a value. The 16 that release under three times their relaxation energy were off by a median factor of 10, and by up to 10⁵. The other 14 were off by a median factor of about 6,000, and by up to 10¹⁰ or more, nearly all too low, as were all 7 at attractive centres.", "barriers": "Missed. The cross-sections' own had a value for only 11, which missed by 0.02 eV on average, or as much as their size. Of the 16 classical barriers on the curves, 8 were under 0.1 eV, and the rest were 0.12 to 2.3 eV. So a high barrier or a small cross-section here doesn't show that the real capture is slow."}, "known_error": "A random sample, of 69 levels of 25 defects, was repeated in HSE06 in a cell about twice as large, at one k-point. In gaps over 2 eV the levels moved by 0.3% of the gap on average, the relaxation energies by 1.5% of their mean and the barriers by 5% of theirs. In narrower gaps those were 1.3%, 7% and 27%, the last mostly in a few cases. Cross-sections typically moved under twofold, but at worst by over 10⁵ (in Ge). By the later, fuller set of those repeats, about one in nine distances between the minima, and one in seven Huang–Rhys factors, moved by 10% or more. Searching 26 crossings in all coordinates changed their barriers by about 20% of their mean, and lowered 5 by over 0.1 eV. In a small cell, VASP's HSE06 repeated 172 sums of the two relaxation energies to 0.3% of their mean in the wider gaps, and to 0.5% in the narrower. In one more it ended in another electronic state, and was 55% higher. A barrier that rests on an extended curve is rough. Searching 61 defects again, with three times the random moves, found a lower state at 7 of their 183 stable charges (4%).", "definitions": "Q is the mass-weighted distance along the straight line from the higher charge's minimum (x = 0) to the lower's (x = 1). A charge's relaxation energy is its energy at the other's structure above its own minimum. Its phonon energy is from the cell's curvature along Q about that minimum, and its Huang–Rhys factor counts the phonons in its relaxation. A barrier on the curves is the least classical energy at which the two states meet, with the carrier at its band's edge. Tunnelling or a crossing off the line can make a real activation energy far lower, and a repulsive centre's field adds to it. Marcus's is (released − λ)²/4λ, for the mean relaxation energy λ, where the two are within twofold. A capture is inverted if it releases more than the final charge's relaxation energy. Light's energies are vertical ones, between the level and that band's edge. They're given where they lie in the gap and both charges keep the carrier on the defect, and don't show that it glows. A width is at half height, for a Gaussian. It takes one vibration along the line for all those in the cell, and so is narrower than they would give wherever soft and stiff ones both take part. A cross-section is for direct capture by many phonons alone, into one final structure, and is the coefficient over √(3kT/m), with the density-of-states mass. It leaves out capture through excited or hydrogen-like states, other vibrations, Auger capture and light, so a real one can be far larger. The carrier is taken to be in its band, though many oxides trap holes by themselves. A host's atom between the sites, with an empty site beside it, has sometimes just swung aside by about 1 Å, with its bonds whole. A small v is a vacancy.", "notes_with_values_in_HSE06_unless_they_name_another_method": ["Some of these results are doubtful; see the notes after them."], "band_gap_eV": {"HSE06": 7.82, "DD-r²SCAN": 10.58, "HISS": 8.97, "r²SCAN": 6.61}, "level_above_valence_band_eV": {"HSE06": 3.57, "DD-r²SCAN": 5.45, "HISS": 4.37, "r²SCAN": 2.72}, "distance_between_the_minima_u½Å": {"HSE06": 1.8, "DD-r²SCAN": 1.8, "HISS": 1.82, "r²SCAN": 1.76}, "longest_move_of_an_atom_Å": {"HSE06": 0.15, "DD-r²SCAN": 0.13, "HISS": 0.14, "r²SCAN": 0.15}, "part_of_each_relaxation_energy_from_ions_beyond_the_cell_eV": 0.33, "states": [{"charge": 0, "net_spin_μB": 1, "structure_in_HSE06": "One N lies 0.51 Å from a 2-fold site of O, with 1 Si at 1.69 Å and 1 Zr at 2.02 Å. Those two atoms are 2.02 Å apart.", "relaxation_energy_eV": {"HSE06": 1.23, "DD-r²SCAN": 1.32, "HISS": 1.31, "r²SCAN": 1.15}, "phonon_energy_meV": {"HSE06": 47, "DD-r²SCAN": 49, "HISS": 48, "r²SCAN": 46}, "Huang_Rhys_factor": {"HSE06": 22.0, "DD-r²SCAN": 23.0, "HISS": 23.0, "r²SCAN": 20.0}}, {"charge": -1, "net_spin_μB": 0, "structure_in_HSE06": "One N lies 0.44 Å from a 2-fold site of O, with 1 Si at 1.62 Å and 1 Zr at 1.88 Å. One Zr lies on a 4-fold site of Si, with 1 N at 1.88 Å and 3 O at 1.98 Å. Those two atoms are 1.88 Å apart.", "relaxation_energy_eV": {"HSE06": 1.24, "DD-r²SCAN": 1.31, "HISS": 1.31, "r²SCAN": 1.19}, "phonon_energy_meV": {"HSE06": 50, "DD-r²SCAN": 52, "HISS": 52, "r²SCAN": 49}, "Huang_Rhys_factor": {"HSE06": 21.0, "DD-r²SCAN": 21.0, "HISS": 22.0, "r²SCAN": 20.0}}], "electron_capture": {"reaction": "N_O–Zr_Si(0) + e⁻ → N_O–Zr_Si(-1)", "centre": "neutral", "energy_released_eV": {"HSE06": 4.25, "DD-r²SCAN": 5.13, "HISS": 4.61, "r²SCAN": 3.89}, "barrier_on_the_curves_eV": {"DD-r²SCAN": "over 2.5"}, "Marcus's_barrier_eV": {"HSE06": 1.83, "DD-r²SCAN": "over 2.5", "HISS": 2.08, "r²SCAN": 1.58}, "emitted_light_eV": {"HSE06": 3.01, "DD-r²SCAN": 3.81, "HISS": 3.3, "r²SCAN": 2.71}, "its_width_at_0_K_eV": {"HSE06": 0.68, "DD-r²SCAN": 0.7, "HISS": 0.7, "r²SCAN": 0.67}, "absorbed_light_that_frees_the_carrier_eV": {"HSE06": 5.48, "DD-r²SCAN": 6.45, "HISS": 5.92, "r²SCAN": 5.05}, "doubts_on_the_cross_section": "In HSE06 the capture releases over three times its relaxation energy, where one vibration gives far too little, and other routes usually take over.", "direct_multiphonon_cross_section_at_300_K_cm²": {"HSE06": "under 1e-24", "DD-r²SCAN": "under 1e-24", "HISS": "under 1e-24", "r²SCAN": "under 1e-24"}, "in_HSE06": {"coupling_eV_per_u½Å": 0.035, "coupling_taken_at": "N_O–Zr_Si(-1)", "Sommerfeld_factor_at_300_K": 1.0}}, "hole_capture": {"reaction": "N_O–Zr_Si(-1) + h⁺ → N_O–Zr_Si(0)", "centre": "attractive", "energy_released_eV": {"HSE06": 3.57, "DD-r²SCAN": 5.45, "HISS": 4.37, "r²SCAN": 2.72}, "barrier_rests_on_an_extended_curve_in": "HSE06, DD-r²SCAN, HISS and r²SCAN", "barrier_on_the_curves_eV": {"DD-r²SCAN": "over 2.5"}, "Marcus's_barrier_eV": {"HSE06": 1.1, "DD-r²SCAN": "over 2.5", "HISS": 1.79, "r²SCAN": 0.51}, "emitted_light_eV": {"HSE06": 2.34, "DD-r²SCAN": 4.13, "HISS": 3.06, "r²SCAN": 1.56}, "its_width_at_0_K_eV": {"HSE06": 0.68, "DD-r²SCAN": 0.72, "HISS": 0.71, "r²SCAN": 0.66}, "absorbed_light_that_frees_the_carrier_eV": {"HSE06": 4.82, "DD-r²SCAN": 6.77, "HISS": 5.67, "r²SCAN": 3.9}, "doubts_on_the_cross_section": "An attractive centre often captures much faster through its hydrogen-like states.", "direct_multiphonon_cross_section_at_300_K_cm²": {"HSE06": 1.1e-21, "DD-r²SCAN": "under 1e-24", "HISS": "under 1e-24", "r²SCAN": 5.6e-18}, "in_HSE06": {"coupling_eV_per_u½Å": 0.0089, "coupling_taken_at": "N_O–Zr_Si(0)", "Sommerfeld_factor_at_300_K": 63.0, "coefficient_at_300_K_cm³_per_s": 6.5e-15, "cross_section_cm²": {"150 K": 6.3e-22, "450 K": 4.5e-21}, "its_activation_energy_near_300_K_eV": 0.06}}, "agreement_between_methods": {"the_level_lies": {"in the gap's lower half": "HSE06, HISS and r²SCAN", "in the gap's upper half": "DD-r²SCAN"}, "the_lower_barrier_on_the_curves_is": {"the hole's": "HSE06, HISS and r²SCAN", "neither, within 0.05 eV or both too high": "DD-r²SCAN"}, "the_electron's_capture_is": {"inverted": "HSE06, DD-r²SCAN, HISS and r²SCAN"}, "the_hole's_capture_is": {"inverted": "HSE06, DD-r²SCAN, HISS and r²SCAN"}, "range_of_λ_among_the_hybrids_as_percent_of_its_mean": 6}, "atoms_in_HSE06": {"orbital_that_takes_the_carrier": "By Löwdin's projections at x = 0.5 and one k-point, which can make like atoms differ, it has 72% on N1 (mostly p) and 12% on Zr1 (mostly d), and 0% on the half of the atoms that is furthest from the defect.", "bonds_and_near_distances_that_change_most_Å_from_0_to_-1": ["N1–Zr1 2.024 → 1.876", "Si1–N1 1.693 → 1.625", "O2–Zr1 1.926 → 1.985", "O1–Zr1 1.925 → 1.979", "O3–Zr1 1.931 → 1.984", "Si1–O4 1.615 → 1.649"], "columns": "atom | place at x = 0, in Å from the defect's middle | move to x = 1, in Å | moments at x = 0 and 1, in μB | Bader charges likewise", "nearest_atoms": ["N1 | -0.30 0.89 -0.38 | -0.07 -0.06 0.12 | 0.76 0.00 | -1.42 -1.95", "Zr1 | 0.30 -0.89 0.38 | -0.01 0.07 -0.03 | 0.07 0.00 | 2.64 2.55", "Si1 | -1.45 1.21 -1.58 | 0.07 -0.04 0.10 | 0.06 0.00 | 3.30 3.29", "O1 | 2.08 -0.60 1.06 | 0.03 0.10 0.01 | 0.00 0.00 | -1.50 -1.54", "O2 | -0.88 -1.50 1.77 | 0.02 -0.06 0.01 | 0.01 0.00 | -1.50 -1.54", "O3 | 0.28 -2.19 -1.04 | -0.04 0.03 -0.06 | 0.01 0.00 | -1.50 -1.54", "O4 | -2.44 2.29 -0.91 | 0.01 0.06 -0.09 | 0.03 0.00 | -1.66 -1.68"]}, "curves_in_HSE06": {"columns": "x | Q in u½Å | the cell's energy in eV above its own minimum, of N_O–Zr_Si(0) | of N_O–Zr_Si(-1). Brackets mark a point that the curve leaves out, as one charge's electrons are changing their state there or before it, and a dash one that wasn't obtained.", "points": ["-1.83 | -3.30 | 2.589 | 6.383", "-1.32 | -2.38 | 1.389 | 4.461", "-0.85 | -1.53 | 0.590 | 2.932", "-0.40 | -0.72 | 0.134 | 1.735", "0.00 | 0.00 | 0.000 | 0.911", "0.25 | 0.45 | 0.054 | 0.521", "0.50 | 0.90 | 0.220 | 0.236", "0.75 | 1.35 | 0.501 | 0.060", "1.00 | 1.80 | 0.900 | 0.000", "1.38 | 2.49 | (1.727) | 0.147", "1.77 | 3.19 | – | 0.607", "2.17 | 3.90 | – | 1.406", "2.58 | 4.64 | – | 2.603"]}, "host_crystal": {"primitive_cell_Å": ["4.9192 0.0000 0.0000", "-2.4596 4.2602 0.0000", "0.0000 0.0000 5.4160"], "supercell_matrix": [[-2, 1, 0], [-2, -3, 0], [2, 1, 2]], "nearest_image_Å": 13, "means_over_directions_in_r²SCAN": {"optical_permittivity": 2.4, "static_permittivity": 4.5, "mean_longitudinal_optical_phonon_meV": 124}, "masses_of_one_band_and_valley_in_HSE06": {"electron": {"density_of_states": 0.49, "harmonic_mean": 0.49}, "hole": {"density_of_states": 4.2, "harmonic_mean": 3.0}}}, "notes_on_the_results": {"notes_with_values_in_HSE06_unless_they_name_another_method": ["In the search for starts this pair at 0 and -1 lay above its separated parts at every Fermi level, so there it isn't bound, and would last only while they can't move.", "A level that involves a strongly relaxed state can depend on the cell. "]}, "run_times": ["HSE06 relaxation and search for lower electronic states in our DFT code, 3 runs (144 atoms): 19 to 32 s each on one H100.", "HSE06 in our DFT code: both charges' relaxations, the points of both curves, and the searches for lower electronic states (144 atoms): 153 s on one H100.", "HSE06 relaxation of the perfect supercell, and band edges in the primitive cell, in our DFT code (144 atoms): 15 s on one H200.", "HSE06 electron–phonon couplings with the band edges in our DFT code (144 atoms): 123 s on one H100.", "DD-r²SCAN in our DFT code: both charges' relaxations, the points of both curves, and the searches for lower electronic states (144 atoms): 242 s on one H100.", "DD-r²SCAN relaxation of the perfect supercell, and band edges in the primitive cell, in our DFT code (144 atoms): 14 s on one H200.", "HISS in our DFT code: both charges' relaxations, the points of both curves, and the searches for lower electronic states (144 atoms): 208 s on one H100.", "HISS relaxation of the perfect supercell, and band edges in the primitive cell, in our DFT code (144 atoms): 24 s on one H200.", "r²SCAN in our DFT code: both charges' relaxations, the points of both curves, and the searches for lower electronic states (144 atoms): 599 s on 32 vCPUs (AMD EPYC 9755).", "r²SCAN relaxation of the perfect supercell, and band edges in the primitive cell, in our DFT code (144 atoms): 10 s on 32 vCPUs (AMD EPYC)."]}